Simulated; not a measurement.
{"formula": "Y2Mg2Ni15", "space_group": "R-3m", "property": "magnetic ground state among collinear orders", "method": {"name": "r²SCAN", "program": "dft", "known_error": "On metals of V to Ni other than oxides and halides in our tests, it told rightly whether a magnet has a net moment or is an antiferromagnet in 82 of 96, made strong magnets' net moments 14% too large on average, and gave moments to 13 of 22 that have no magnetic order. Its competing phases and elements may have used any of our builds. Put on one zero, their energies agreed within 0.13 meV per atom in nine of ten, but about one magnetic run in fifty ended in another state."}, "notes": ["The moments are spins alone, and a site's is that within a sphere whose radius is about 0.4 of its atom's shortest bond.", "A label such as Ni1 counts that element's sites, in the structure's order.", "Moments that are too large can reverse the polarisation's sign, as they do in iron.", "In our tests r²SCAN made most magnetic metals' net moments too large, a few by over half. A weak moment can be several times too large, and even a large one may not be real."], "caution": "Some of these results are doubtful; see the notes after them.", "values": {"magnetic_order": "ferromagnetic", "kind_of_order_is_decided_in_this_method": true, "net_moment_μB_per_formula_unit": 5.52, "magnetisation_T": 0.27, "site_moments_μB": {"Y": -0.08, "Ni1": 0.43, "Ni2": 0.47, "Ni3": 0.44}, "spin_polarisation_at_fermi_level_percent": -57, "list_of_orders": [{"order": "parallel spins", "energy_meV_per_magnetic_atom": 0}, {"order": "spins opposed in none of the Ni1–Ni2 pairs at 2.40 Å, all of the Ni2–Ni2 pairs at 3.28 Å and all of the Ni3–Ni3 pairs at 3.81 Å (0.3 μB on only 3/5 of the Ni)", "energy_meV_per_magnetic_atom": 22}, {"order": "spins opposed in half of the Ni1–Ni2 pairs at 2.40 Å, all of the Ni2–Ni2 pairs at 3.28 Å and all of the Ni3–Ni3 pairs at 3.81 Å (0.2 μB on Ni)", "energy_meV_per_magnetic_atom": 22}]}, "structure": {"cell": {"a": 8.308, "c": 12.173}, "sites": [["Y", "6c", 0, 0, 0.3512], ["Mg", "6c", 0, 0, 0.103], ["Ni", "9d", 0.5, 0, 0.5], ["Ni", "18f", 0.3026, 0, 0], ["Ni", "18h", 0.1655, 0.8345, 0.4899]], "relaxed_in": "r²SCAN", "starting_structure": "a calculated one from the Alexandria database"}, "ground_state": {"method": "r²SCAN", "program": "dft", "energy_above_hull_meV_per_atom": 50}, "notes_on_the_results": {"notes": ["By their coarse meshes of k-points, the list's energies can be several meV off.", "The polarisation is averaged over about 0.1 eV, and is negative since it favours the minority spin.", "DFT often gives a metal weak moments that the real one lacks, so this one's may not be real.", "This is the lowest state found from 13 collinear starts. The list's distances and energies, per Ni, are from rougher runs with fewer k-points, on the structure relaxed from parallel spins. With the two compared states relaxed and with the full k-points, the best other state lies 21 meV per Ni higher. The list leaves out further states, from +24 up."]}}